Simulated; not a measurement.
{"series": "Loss of hfac from Zn(hfac)Z as a radical, in the gas", "what_changes": "the ligand Z, which stays", "about": "These values are gathered from the members' own records, and the series may have further members that aren't given here. A pair of members is compared in the methods that have both. The methods disagree on it if two put it in opposite orders, each by more than any stated margin, and it's otherwise too close to tell if one is within that margin. Signs are counted likewise. A percentage is null where the mean size is within the margin. Agreement between methods doesn't show that they're right.", "quantities": [{"quantity": "the reaction's enthalpy at 298 K, in kJ/mol", "methods_and_checks": ["Single points, in Gaussian bases, on PBE0-D3(BJ) structures, with shared vibrational and spin–orbit terms. CCSD(T) is in a triple-zeta basis, with MP2's correction to quadruple zeta. A member may never have been made. The check that follows covers only the members that are marked as within it. On 36 measured main-group bond enthalpies (nearly all to H, halogens or alkyls, and none of them to Ga or In), ωB97M-V is off by a mean of 10 kJ/mol (3.1%), and passes the marks that were set beforehand."], "members": [{"member": "ZnMe(hfac) (Z = Me)", "ωB97M-V": 432.3, "PBE0-D3(BJ)": 423.4, "r²SCAN-D4": 426.8, "ωB97M(2)": 440.1, "CCSD(T)": 448.9}, {"member": "ZnCl(hfac) (Z = Cl)", "ωB97M-V": 412.3, "PBE0-D3(BJ)": 404.2, "r²SCAN-D4": 407.7, "ωB97M(2)": 420.0, "CCSD(T)": 432.5}, {"member": "Zn(hfac)2 (Z = hfac, hexafluoroacetylacetonato)", "ωB97M-V": 434.4, "PBE0-D3(BJ)": 426.9, "r²SCAN-D4": 429.7, "ωB97M(2)": 440.2}], "agreement": {"margin": 4.0, "all methods": {"on_each_member's_sign": {"agree": 3, "disagree": 0}, "on_each_pair's_order": {"agree": 2, "disagree": 0, "too_close_to_tell": 1}}, "PBE0-D3(BJ) against ωB97M-V": {"on_each_member's_sign": {"agree": 3, "disagree": 0}, "on_each_pair's_order": {"agree": 2, "disagree": 0, "too_close_to_tell": 1}, "mean_difference": -8.17, "mean_absolute_difference_as_percent_of_the_mean_size": 1.9, "mean_absolute_difference_in_changes_between_members_as_percent_of_their_mean_size": 6.3}, "r²SCAN-D4 against ωB97M-V": {"on_each_member's_sign": {"agree": 3, "disagree": 0}, "on_each_pair's_order": {"agree": 2, "disagree": 0, "too_close_to_tell": 1}, "mean_difference": -4.93, "mean_absolute_difference_as_percent_of_the_mean_size": 1.2, "mean_absolute_difference_in_changes_between_members_as_percent_of_their_mean_size": 4.1}, "ωB97M(2) against ωB97M-V": {"on_each_member's_sign": {"agree": 3, "disagree": 0}, "on_each_pair's_order": {"agree": 2, "disagree": 0, "too_close_to_tell": 1}, "mean_difference": 7.1, "mean_absolute_difference_as_percent_of_the_mean_size": 1.7, "mean_absolute_difference_in_changes_between_members_as_percent_of_their_mean_size": 9.0}, "CCSD(T) against ωB97M-V": {"on_each_member's_sign": {"agree": 2, "disagree": 0}, "on_each_pair's_order": {"agree": 1, "disagree": 0}, "mean_difference": 18.4, "mean_absolute_difference_as_percent_of_the_mean_size": 4.4, "mean_absolute_difference_in_changes_between_members_as_percent_of_their_mean_size": 18.0}}}]}